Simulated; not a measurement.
{"formula": "Ag5Se", "space_group": "P-62m", "property": "electric field gradients and quadrupole couplings", "method": {"name": "r²SCAN", "program": "dft", "known_error": "In our tests on 74 crystals, 83 quadrupole couplings of various elements lay typically 10% from the measured ones, and within 25% four times in five, though small ones can be far off."}, "notes": ["The gradients are for atoms at rest. Vzz is the tensor's principal value of largest size. A site's number counts its element's sites in the structure's order."], "caution": "Some of these results are doubtful; see the notes after them.", "structure": {"cell": {"a": 5.117, "c": 4.78}, "sites": [["Ag", "2c", "1/3", "2/3", 0], ["Ag", "3g", 0.3436, 0, 0.5], ["Se", "1a", 0, 0, 0]], "relaxed_in": "r²SCAN", "starting_structure": "a calculated one from the Alexandria database"}, "values": {"sites": {"Ag1": {"Vzz_1e21_V_per_m2": -2.77, "asymmetry": 0.0, "Vzz_axis": "along c"}, "Ag2": {"Vzz_1e21_V_per_m2": -3.18, "asymmetry": 0.25, "Vzz_axis": "at right angles to c (towards a neighbouring Ag)"}, "Se": {"Vzz_1e21_V_per_m2": -6.58, "asymmetry": 0.0}}}, "ground_state": {"method": "r²SCAN", "program": "dft", "energy_above_hull_meV_per_atom": 78, "magnetic_order": "none"}, "notes_on_the_results": {"notes": ["By Löwdin's projections, Ag1's d orbitals hold 9.88 electrons, and dxy + dx²−y² − (dxz + dyz)/2 − dz² is 0.00, with z along the axis of Vzz; Ag2's d orbitals hold 9.89 electrons, and dxy + dx²−y² − (dxz + dyz)/2 − dz² is 0.00, with z along the axis of Vzz. These counts move charge from anions to cations, so they compare only between sites with like neighbours, and to about 0.03 electron. A positive imbalance makes Vzz more positive, but uneven p orbitals, which aren't counted, often outweigh it.", "At Se, a coarser mesh of k-points may change the gradient by up to a quarter, or by 0.04 × 10²¹ V/m² where it is small.", "The remaining notes are on the crystal's structure and ground state.", "Another structure of this formula, one from Alexandria in space group Cmmm, lies 32 meV per atom below the crystal."]}, "run_times": {"this_property": ["r²SCAN single point with electric field gradients, 2 runs (6 atoms): 41 s (1,911 k-points) and 1.8 min (4,352 k-points) on 4 vCPUs (Intel Xeon).", "r²SCAN single point (6 atoms, 1,100 k-points): 39 s on 4 vCPUs (Intel Xeon).", "Together these used 13 vCPU-minutes."]}}